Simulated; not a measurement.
{"formula": "Ta5RhIr4", "space_group": "P4/mmm", "property": "orbital make-up of the electronic states", "method": {"name": "r²SCAN, with Löwdin's projections of the states", "program": "our DFT code", "known_error": "In our tests on 61 crystals, our DFT code and VASP agreed within 0.05 eV on a centre and 1 point on a share nine times in ten, but another choice of orbitals often changes a share by 10 to 60% of itself, and typically moves a centre by 0.1 eV, or by 0.3 for an early metal's d and 0.7 for a metal's p."}, "notes": ["Our DFT code projects the states on free atoms' orbitals, made orthogonal by Löwdin's method, and our own script averages over energy, so counts and shares are approximate.", "A shell's centre is the mean energy of the middle 80% of its filled states, over all its element's atoms, and its marks are the means around their 10% and 90% points. Its count includes its share of the bonds, so a formally empty shell has one too.", "Energies are from the Fermi level, and states are counted down to −12 eV, or −17 for Ta 5d. A shell may have gaps between its marks, so its centre is a mean and needn't be a level. Weight in a distant band can pull a mark far out, and the centre too.", "Densities of states are of both spins, and are converged to about 5%, except beside narrow peaks and in dips. Those at the Fermi level are averaged over about 0.1 eV, so beside a steep edge they take in its tail.", "The rest of the states lies in shells that aren't named, such as most elements' outer s, or in no orbital, as between the atoms. Most metals' empty p shells aren't projected on, so their neighbours' counts and shares take in part of that weight.", "These states are calculated without spin–orbit coupling, which would split Ir 5d and Ta 5d."], "values": {"filled_shells": {"Ta 5d": {"electrons_per_atom": 3.9, "centre_eV": -2.89, "lower_mark_eV": -5.7, "upper_mark_eV": -0.4}, "Rh 4d": {"electrons_per_atom": 8.2, "centre_eV": -3.09, "lower_mark_eV": -4.9, "upper_mark_eV": -1.2}, "Ir 5d": {"electrons_per_atom": 7.9, "centre_eV": -3.44, "lower_mark_eV": -5.6, "upper_mark_eV": -1.2}}, "states_at_the_fermi_level_per_eV_per_atom": 0.69, "mean_states_per_eV_per_atom_in_ranges_from_the_fermi_level": {"−1.5 to 0 eV": 0.87, "−0.3 to 0 eV": 0.76, "0 to 0.3 eV": 0.68, "0 to 1.5 eV": 0.52}, "shares_at_the_fermi_level_percent": {"Ta 5d": 62, "Ir 5d": 20, "Rh 4d": 6, "the rest": 13}, "states_at_the_fermi_level_per_eV_per_atom_of_its_element": {"Ta 5d": 0.85, "Rh 4d": 0.38, "Ir 5d": 0.35}}, "structure": {"cell": {"a": 2.867, "c": 19.209}, "sites": [["Ta", "1a", 0, 0, 0], ["Ta", "2g", 0, 0, 0.2005], ["Ta", "2g", 0, 0, 0.4005], ["Rh", "1d", 0.5, 0.5, 0.5], ["Ir", "2h", 0.5, 0.5, 0.1], ["Ir", "2h", 0.5, 0.5, 0.3009]], "relaxed_in": "r²SCAN", "starting_structure": "a calculated one from the Alexandria database"}, "ground_state": {"method": "r²SCAN", "program": "our DFT code", "energy_above_hull_meV_per_atom": 18, "magnetic_order": "none"}, "notes_on_the_results": {"notes": ["Within 1.5 eV of the Fermi level the density of states, per eV and atom and averaged over about 0.1 eV, is highest (1.03) at −0.70 eV. Within 1.5 eV of the Fermi level it is lowest (0.41) at +0.90 eV."]}, "run_times": {"this_property": ["Our DFT code, r²SCAN single point with density of states (10 atoms, 432 k-points, 2,116-point k-mesh for the density of states): 20 s on 16 vCPUs (AMD EPYC)."]}}